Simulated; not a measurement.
{"fragment": "Ir(EtCp)(chd)", "formula": "IrC13H17", "covered_by": "H*, 10 in the cell, or 5.5 a nm²", "abbreviations": {"EtCp": "ethylcyclopentadienyl, C7H9", "chd": "1,3-cyclohexadiene, C6H8"}, "face": "Ir(211)", "about": "Part of a network of reactions for the thermal atomic layer deposition of Ir on itself. The slab was cut from the crystal at rev-vdW-DF2's lattice (a = 3.859 Å), and is 8.5 Å thick, with its lowest 50% of atoms held. It has (111) terraces three atoms wide, between (100) steps. In rev-vdW-DF2's tests of this slab with Cl, CO and an adatom, a finer k-mesh than the energies' moved an energy of adsorption by up to 0.008 eV (0.4%), a wider cell (where the site was the same) by 0.009 eV (0.5%), and more held layers by 0.02 eV (1.2%), where the percentages are of those energies' mean size.", "method": "Plane-wave PAW DFT in our DFT code. rev-vdW-DF2 made the structures and vibrations, from starts that learned potentials proposed, and r²SCAN+rVV10, optB88-vdW and RPBE are single points on those structures. optB88-vdW is close kin to rev-vdW-DF2, so their agreement shows little. RPBE has no dispersion, so it binds large fragments too weakly, to the slab and to each other. A star marks what is adsorbed. Energies are electronic, with no zero-point energy unless they say so. PET-MAD ran with D3 dispersion. The slab is Ir120, with its lowest 60 atoms held, in a cell of 1.82 nm² by 27.5 Å, with a dipole correction. Its k-mesh is 2×2 shifted for structures and 2×2 shifted for energies, which are extrapolated from a Gaussian smearing of 0.2 eV. Each energy had a search for lower electronic states. rev-vdW-DF2's also tested for a magnet, and the other methods have spin only where it found one. In a bond or a structure the slab's atoms are marked (s) and the layer's (l), and z is from the slab's highest atom under the layer alone. Atoms count as bonded within 1.22 times the sum of their covalent radii plus 0.1 Å, and hollows of different stacking aren't told apart. Wavenumbers are with the slab held still, so by the reduced mass the stretch of a bond to one of its atoms is too low, by up to about half where that atom is much the lighter. The layer is held still too, so the stretch of a heavy atom's bond to one of its light atoms can be several times too low. The layer's copies are spectators, and whatever the equation names is added to them. Every structure has that same count, which stay whole on the slab but are arranged anew, and its energy is taken against the layer alone, as its own search arranged it, which needn't be the lowest way. What is added can squeeze the spectators into the rest of a small cell, which can cost more than on a wide face at this coverage. Only a metal atom that is added, bare or in a complex, may bond to spectators, and not if one of its ligands is their like. Any other bond to one counts as another species, and so as another step. Whether such a layer would form, or last at a process's temperature, isn't tested here.", "the_layer_alone_in_rev-vdW-DF2": {"copies_by_their_bonds": {"H to 2 Ir": 10}}, "known_errors": ["Against 9 binding energies of H, O and small molecules on Ru, Rh and Ir, derived from measurements, the mean absolute error was 0.33 eV (29% of the mean size) in rev-vdW-DF2, 0.49 (43%) in r²SCAN+rVV10, 0.33 (29%) in optB88-vdW and 0.29 (25%) in RPBE. In rev-vdW-DF2, all of them were too strong. RPBE's error is mostly that of NH₃ and two alkanes, which it binds too weakly or not at all. In rev-vdW-DF2, 7 differences between them of over 0.2 eV (0.61 on average) were 25% off, and 100% had the right sign. So rev-vdW-DF2 missed our pass mark (0.2 eV and 25%, with differences under 50% off and 85% right in sign). Trends between faces are barely tested. No measured case had a halogen, a precursor or a large ligand, or was on Mo or a compound.", "In all 26 whole reactions that were checked against tabulated enthalpies (of metal halides, carbonyls and RuO₄), all four methods put the way from the gaseous precursor to the film too far uphill, by a mean 1.6 to 1.9 eV a molecule (47% to 57% of the mean size). Their spread doesn't show this error, and how it's shared among the steps is unknown.", "That check is of clean faces. Among spectators only two values were checked, water's binding among O on Ru and CO's barrier to burning among O on Rh (with 0.44 of a layer, against the measured 0.5), and the mean absolute error was 0.18 eV (20% of the mean size) in rev-vdW-DF2, 0.33 (37%) in r²SCAN+rVV10, 0.18 (21%) in optB88-vdW and 0.27 (30%) in RPBE. These are too few for a pass.", "A lower arrangement may exist. A fragment that is no step's reactant has seldom had such a start.", "Of 161 random states and tops on covered faces, a search twice as long from another seed found one lower by over 0.1 eV for 29 (18%), by 1.12 eV at most, and only a higher one for 25. It found one for 1 of the 2 that had none.", "In 14 random cases with no spin in the narrower cells, VASP's r²SCAN+rVV10 gave the saddles' heights over their two ends within 0.008 eV of this program's on average (1.0% of their mean size), and 0.04 eV at worst."], "search": "The learned potential PET-MAD relaxed 56 starts, and then 32 changes to the lowest. The starts brought the free molecule down onto the layer or into a hole in it, or took its poses from the clean face, so a lower form may lie behind a barrier. Some were set aside, as it broke up (1 start). Another learned potential relaxed the lowest again. DFT relaxed 5 of the proposed structures.", "reaction": "Ir(EtCp)(chd)(g) → Ir(EtCp)(chd)*", "its_energy_eV": {"covered": {"rev-vdW-DF2": -3.57, "r²SCAN+rVV10": -4.27, "optB88-vdW": -3.42, "RPBE": -0.32, "range": "3.95 eV, 136% of their mean size (0.85 eV without RPBE)", "signs": "agree"}, "clean": {"rev-vdW-DF2": -4.97, "r²SCAN+rVV10": -5.69, "optB88-vdW": -4.84, "RPBE": -1.91}}, "rise_from_the_clean_face_eV": {"rev-vdW-DF2": 1.4, "r²SCAN+rVV10": 1.42, "optB88-vdW": 1.42, "RPBE": 1.59, "range": "0.19 eV, 13% of their mean size (0.02 eV without RPBE)", "signs": "agree"}, "entrance": "PET-MAD pressed the molecule through the layer onto the slab and lifted it off in several ways, and DFT relaxed only the highest point of the lowest one or two, with the height of its centre held and springs that keep its bonds from stretching far, which can raise it. A point whose layer then moved by over 0.8 Å is passed over, so the easiest way in may be lower. It lay 3.0 Å from the slab, and at -0.52 eV against the free molecule in rev-vdW-DF2. So no clear barrier over the gas was seen, but the potential may hide one further in.", "in_rev-vdW-DF2": {"bonded": "Ir to 5 Ir; C to 1 Ir (×5)", "bonded_on_the_clean_face": "Ir to 5 Ir; C to 1 Ir (×5)", "bonds_to_the_slab_Å": {"Ir1–Ir(s)": [2.64, 2.74, 2.75, 2.79, 2.92], "C9–Ir(s)": [2.23], "C10–Ir(s)": [2.2], "C14–Ir(s)": [2.12], "C16–Ir(s)": [2.17], "C30–Ir(s)": [2.13]}, "own_bonds_Å": {"C2–C6": 1.53, "C6–C9": 1.51, "C9–C10": 1.45, "Ir1–C12": 2.27, "C10–C12": 1.52, "C12–C14": 1.52, "C9–C16": 1.49, "C14–C16": 1.53, "Ir1–C18": 2.26, "Ir1–C20": 2.14, "C18–C20": 1.42, "Ir1–C22": 2.21, "C20–C22": 1.44, "C22–C24": 1.51, "C24–C27": 1.53, "C18–C30": 1.48, "C27–C30": 1.53}, "bader_charge_e": -0.06, "bader_charges_e": {"Ir1": 0.26, "C2": 0.02, "C6": 0.07, "C9": -0.08, "C10": -0.1, "C12": -0.08, "C14": -0.09, "C16": -0.1, "C18": -0.06, "C20": -0.09, "C22": -0.08, "C24": 0.04, "C27": 0.05, "C30": -0.1}, "work_function_eV": {"the_layer_alone": 5.71, "with_it": 4.53}, "wavenumbers_cm-1": "65 70 73 89 104 124 127 139 166 178 199 214 241 247 277 326 351 363 397 430 449 456 521 534 576 582 627 638 726 729 760 814 817 832 845 868 873 881 904 911 924 931 948 955 985 988 1003 1022 1031 1043 1053 1085 1098 1105 1134 1152 1173 1183 1188 1213 1235 1243 1263 1286 1306 1316 1338 1347 1361 1381 1403 1411 1412 1423 1438 1442 2790 2799 2877 2880 2883 2919 2932 2953 2978 2981 2996 3007 3013 3040 3042 3051 3079", "to_the_nearest_spectators_Å": ["H4–H(l) 2.37", "H19–H(l) 2.45", "H31–H(l) 2.65"], "structure_Å": "Ir1 0.00 0.00 0.94; C2 6.71 -1.62 2.82; H3 7.46 -1.36 3.59; H4 7.14 -1.39 1.83; H5 6.55 -2.71 2.86; C6 5.41 -0.85 3.06; H7 5.62 0.23 3.06; H8 5.04 -1.09 4.07; C9 4.28 -1.12 2.11; C10 3.20 -0.17 1.90; H11 3.25 0.81 2.37; C12 1.88 -0.92 1.83; H13 1.55 -1.03 2.88; C14 2.32 -2.28 1.34; H15 1.63 -3.11 1.55; C16 3.76 -2.48 1.80; H17 3.94 -3.28 2.54; C18 -0.75 1.75 2.16; H19 -0.22 2.68 1.93; C20 -0.09 0.76 2.94; H21 0.88 0.94 3.39; C22 -0.77 -0.51 2.95; H23 -0.24 -1.37 3.38; C24 -2.28 -0.57 3.11; H25 -2.50 -1.04 4.08; H26 -2.72 -1.25 2.35; C27 -2.92 0.82 3.03; H28 -3.99 0.74 2.81; H29 -2.83 1.30 4.03; C30 -2.23 1.74 2.03; H31 -2.63 2.77 2.13; Ir(s) -0.36 1.49 -1.40; Ir(s) 0.20 -1.20 -1.40; Ir(s) 2.05 0.65 -0.75; Ir(s) -2.58 1.05 0.04; Ir(s) -2.01 -1.63 0.01; Ir(s) 4.40 -0.27 0.05; Ir(s) 2.61 -2.11 -0.76; Ir(s) 4.97 -2.99 0.06; H(l) 6.17 0.10 0.26; H(l) -1.40 4.02 0.24; H(l) -3.12 5.17 1.11"}, "doubts": ["Some of these results are doubtful; see the notes after them."], "notes_on_the_results": {"doubts": ["Ir(EtCp)(chd)* has a ring that lies on the surface, and holds its Ir by only one carbon, so it's well on the way to splitting.", "Ir(EtCp)(chd)* on the clean face has a ring that lies on the slab, and holds its Ir by only one carbon, so it's well on the way to splitting."]}, "run_times": ["a search for a fragment's layers with the learned potential PET-MAD (163 atoms): 3,599 s on 16 vCPUs (AMD EPYC).", "anneals by molecular dynamics, and relaxations with a learned potential, and not DFT (130 atoms): 64 s on one shared H100.", "relaxations with a learned potential, and not DFT, 2 runs (130 to 161 atoms): 1 to 2 s each on one shared H100.", "rev-vdW-DF2 relaxation of a slab in our DFT code, 9 runs (130 to 161 atoms): 131 to 1,753 s each on 16 vCPUs (AMD EPYC, Intel Xeon).", "rev-vdW-DF2 single point on a slab in our DFT code, with a search for lower electronic states, 7 runs (130 to 161 atoms): 92 to 780 s each on 16 vCPUs (AMD EPYC, Intel Xeon).", "a search for a fragment's poses with the learned potential PET-MAD (151 atoms): 2,101 s on 16 vCPUs (AMD EPYC).", "a search for a fragment's poses among spectators with the learned potential PET-MAD (161 atoms): 2,455 s on 16 vCPUs (Intel Xeon).", "r²SCAN+rVV10 single point on a slab in our DFT code, with a search for lower electronic states, 4 runs (130 to 161 atoms): 235 to 495 s each on 16 vCPUs (AMD EPYC).", "optB88-vdW single point on a slab in our DFT code, with a search for lower electronic states, 4 runs (130 to 161 atoms): 80 to 151 s each on 16 vCPUs (AMD EPYC).", "RPBE single point on a slab in our DFT code, with a search for lower electronic states, 4 runs (130 to 161 atoms): 65 to 223 s each on 16 vCPUs (AMD EPYC, Intel Xeon).", "rev-vdW-DF2 force constants of an adsorbate by finite differences in our DFT code, 6 runs (161 atoms): 1,325 to 2,500 s each on 16 vCPUs (AMD EPYC, Intel Xeon).", "rev-vdW-DF2 relaxation with a molecule's height held in our DFT code, with the learned potential PET-MAD choosing the steps, 2 runs (161 atoms): 459 to 1,011 s each on 16 vCPUs (AMD EPYC, Intel Xeon)."]}